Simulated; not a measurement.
{"formula": "MgRhAuZn", "space_group": "F-43m", "property": "orbital make-up of the electronic states", "method": {"name": "r²SCAN, with Löwdin's projections of the states", "program": "our DFT code", "known_error": "In our tests on 61 crystals, our DFT code and VASP agreed within 0.05 eV on a centre and 1 point on a share nine times in ten, but another choice of orbitals often changes a share by 10 to 60% of itself, and typically moves a centre by 0.1 eV, or by 0.3 for an early metal's d and 0.7 for a metal's p."}, "notes": ["Our DFT code projects the states on free atoms' orbitals, made orthogonal by Löwdin's method, and our own script averages over energy, so counts and shares are approximate.", "A shell's centre is the mean energy of the middle 80% of its filled states, over all its element's atoms, and its marks are the means around their 10% and 90% points. Its count includes its share of the bonds, so a formally empty shell has one too.", "In our tests against measurement (in arXiv:1505.05245 and arXiv:2007.11150), r²SCAN put the d states of Zn and Cd 1.6 to 3.2 eV too high.", "Energies are from the Fermi level, and states are counted down to −12 eV, or −17 for Zn 3d. A shell may have gaps between its marks, so its centre is a mean and needn't be a level. Weight in a distant band can pull a mark far out, and the centre too.", "Densities of states are of both spins, and are converged to about 5%, except beside narrow peaks and in dips. Those at the Fermi level are averaged over about 0.1 eV, so beside a steep edge they take in its tail.", "These states are calculated without spin–orbit coupling, which would split Au 5d."], "caution": "Some of these results are doubtful; see the notes after them.", "structure": {"cell": {"a": 6.204}, "sites": [["Mg", "4a", 0, 0, 0], ["Rh", "4c", 0.25, 0.25, 0.25], ["Au", "4d", 0.75, 0.75, 0.75], ["Zn", "4b", 0.5, 0.5, 0.5]], "relaxed_in": "r²SCAN", "starting_structure": "a calculated one from the Alexandria database"}, "values": {"filled_shells": {"Rh 4d": {"electrons_per_atom": 8.9, "centre_eV": -2.21, "lower_mark_eV": -4.5, "upper_mark_eV": -1.2}, "Au 5d": {"electrons_per_atom": 9.8, "centre_eV": -5.48, "lower_mark_eV": -6.9, "upper_mark_eV": -4.0}, "Zn 3d": {"electrons_per_atom": 10.0, "centre_eV": -7.54, "lower_mark_eV": -7.7, "upper_mark_eV": -6.5}}, "states_at_the_fermi_level_per_eV_per_atom": 0.54, "mean_states_per_eV_per_atom_in_ranges_from_the_fermi_level": {"−1.5 to 0 eV": 0.4, "−0.3 to 0 eV": 0.39, "0 to 0.3 eV": 0.47, "0 to 1.5 eV": 0.34}, "shares_at_the_fermi_level_percent": {"Rh 4d": 46, "Au 5d": 7, "the rest": 47}, "states_at_the_fermi_level_per_eV_per_atom_of_its_element": {"Rh 4d": 1.01, "Au 5d": 0.15, "Zn 3d": 0.008}}, "ground_state": {"method": "r²SCAN", "program": "our DFT code", "energy_above_hull_meV_per_atom": 68, "magnetic_order": "none"}, "notes_on_the_results": {"notes": ["Within 1.5 eV of the Fermi level the density of states, per eV and atom and averaged over about 0.1 eV, is highest (0.97) at the lower end of that range. Within 1.5 eV of the Fermi level it is lowest (0.16) at −0.50 eV.", "The rest of the states lies in shells that aren't named, such as most elements' outer s, or in no orbital, as between the atoms. At the Fermi level it is so large that the named shells are a poor description. Most metals' empty p shells aren't projected on, so their neighbours' counts and shares take in part of that weight."]}, "run_times": {"this_property": ["Our DFT code, r²SCAN single point with density of states (4 atoms, 10×10×10 k-mesh, 18×18×18 k-mesh for the density of states): 29 s on 4 vCPUs (Intel Xeon)."]}}